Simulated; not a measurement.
{"property": "binding energies and charge levels of a defect pair", "host": "orthorhombic Si₂N₂O", "formula": "Si2N2O", "space_group": "Cmc2_1", "defect": "F on a site of O next to a vacancy of N", "symbol": "F_O–v_N", "method": "The defects' values and the gaps are calculated by DFT, and not measured. The main ones are the hybrid HSE06's, with PBE0's and r²SCAN's beside them where those were obtained. The program is the DFT code, a plane-wave PAW code, at 420 eV, with one mean-value k-point in each supercell. In every functional the cell is held at r²SCAN's lattice, and the host's sites and the distances between them are r²SCAN's. At each charge r²SCAN relaxed many starts in the small cell (sites, bonds made or broken, spins and random moves), and the best of those in the main cell. HSE06 then relaxed the best few at the charges that might be stable, with further starts where a carrier might settle on one atom. PBE0, whose gap is wider, relaxed HSE06's lowest states again. Charged cells have Kumagai and Oba's correction (Phys. Rev. B 89, 195205), by our own code, with the static permittivity. Band edges are the perfect crystal's in the same functional, a hybrid's from a coarse mesh plus r²SCAN's change to a fine one, and they aren't shifted to the measured gap. As a check of the size, r²SCAN's lowest structures were relaxed again in the large cell. There is no spin–orbit coupling, dispersion term or vibrational energy. Each run's spin is collinear and fixed. Open shells with no net spin were tried only on dangling bonds in a covalent crystal, or where some moments had turned over by themselves. Holes on separate anions were mostly tried only with parallel spins, so their net spin is undecided.", "known_error": "Against 60 measured levels of pairs, most of them in Si and none a deep one in an oxide, this method's HSE06 missed by 0.09 eV on average and by at most 0.42, so close levels or spins may be in the wrong order, and 14 of the 60 came out metastable or at or beyond a band's edge. Against 18 measured binding energies HSE06 missed by 0.21 eV on average and by at most 0.74, nearly always binding too strongly. Other functionals' values weren't checked against measurements. Levels in wide-gap oxides and nitrides are probably less sure, since they move with the share of exact exchange. The large cell moved about 95% of r²SCAN's levels and bindings by 0.09 eV or less, though it tends to move a layered host's further. Searching 61 defects again, with three times the random moves, found a lower state in HSE06 for 5 of them, by 0.2 to 0.5 eV, and at 7 of 183 stable charges.", "definitions": "The two parts are nearest neighbours of their kinds of site, and an interstitial lies beside its partner or on an atom beside it. A binding energy is the separate parts' energy less the pair's, so it's positive where they attract. At a fixed charge the parts share it in the cheapest way that their counted states allow, which may leave a hole (h⁺) or an electron (e⁻) to the crystal. At a given Fermi level each has its own stable charge, and electrons come and go at that level. A neutral defect is the lowest of its neutral state and its charged ones with their carriers given to the crystal, at the band's edge or self-trapped. Each charge has the lowest sites, shape and spin that were found for it, so a level may join states on unlike sites. Levels are thermodynamic. Stable charges, structures and unlabelled values are HSE06's. A level at or just beyond an edge is of a localised state, and may lie inside the real gap, above all where HSE06's is too narrow. Another functional's values are for the same charges, from its own valence band, and may lie outside its own gap. They're left out where no such state was obtained in it, or its lowest isn't counted. A state isn't counted if a carrier has over 30% of its weight spread on the far half of the atoms, so shallow, hydrogen-like levels are missing, and such a donor or acceptor shows as charged across the gap. Nor is one in which the host breaks down at an extreme charge, by joining its anions with more holes than the parts bring or by further atoms leaving their sites, though most that have a milder charge's shape do count, as do most pairs with v_O at +2. Such states weren't searched in full. A state's energy is its cell's less the perfect cell's, with its electrons exchanged at the valence band's top and no reservoir for its atoms. Its nearest atoms are in Å from its middle. An atom's moment is the spin in its share of the cell, which can be a neighbour's dangling bond's. A small v is a vacancy.", "notes_with_values_in_HSE06_unless_they_name_another_method": ["Some of these results are doubtful; see the notes after them."], "band_gap_eV": {"HSE06": 6.61, "PBE0": 7.36, "r2SCAN": 5.61}, "binding_energies": {"at_fixed_charge": [{"reaction": "F_O(+1) + v_N(+1) → F_O–v_N(+2)", "binding_eV": {"HSE06": -0.49, "PBE0": -0.49, "r2SCAN": -0.6, "r2SCAN_in_the_large_cell": -0.58}}, {"reaction": "F_O(+1) + v_N(-1) → F_O–v_N(0)", "binding_eV": {"HSE06": 1.82, "PBE0": 1.82, "r2SCAN": 1.93, "r2SCAN_in_the_large_cell": 1.96}}, {"reaction": "F_O(-1) + v_N(0) → F_O–v_N(-1)", "binding_eV": {"HSE06": 1.35, "PBE0": 1.35, "r2SCAN": 1.33, "r2SCAN_in_the_large_cell": 1.35}}, {"reaction": "F_O(-1) + v_N(-1) → F_O–v_N(-2)", "binding_eV": {"HSE06": 0.04, "PBE0": 0.03, "r2SCAN": 0.05, "r2SCAN_in_the_large_cell": 0.06}}], "by_fermi_level_in_HSE06": [{"fermi_level": "the valence band's top", "reaction": "F_O(+1) + v_N(+3) + 2 e⁻ → F_O–v_N(+2)", "binding_eV": {"HSE06": -1.33}}, {"fermi_level": "mid-gap", "reaction": "F_O(+1) + v_N(0) + e⁻ → F_O–v_N(0)", "binding_eV": {"HSE06": 1.52}}, {"fermi_level": "the conduction band's bottom", "reaction": "F_O(-1) + v_N(-2) → F_O–v_N(-2) + e⁻", "binding_eV": {"HSE06": -0.41}}], "between_neutral_defects_in_HSE06": {"binding_eV": {"HSE06": 2.72}, "with_their_carriers_in_the_crystal": []}}, "stable_charges_in_HSE06": [2, 0, -1, -2], "charge_transition_levels": [{"transition": "(+2/0)", "above_valence_band_eV": {"HSE06": 2.15, "PBE0": 2.54, "r2SCAN": 1.41, "r2SCAN_in_the_large_cell": 1.4}, "below_conduction_band_in_HSE06_eV": 4.46}, {"transition": "(0/-1)", "above_valence_band_eV": {"HSE06": 4.63, "PBE0": 5.03, "r2SCAN": 3.91, "r2SCAN_in_the_large_cell": 3.92}, "below_conduction_band_in_HSE06_eV": 1.98}, {"transition": "(-1/-2)", "above_valence_band_eV": {"HSE06": 4.92, "PBE0": 5.31, "r2SCAN": 4.31, "r2SCAN_in_the_large_cell": 4.31}, "below_conduction_band_in_HSE06_eV": 1.69}], "levels_of_metastable_charges_between": [{"transition": "(+2/+1)", "above_valence_band_eV": {"HSE06": 2.16, "PBE0": 2.55, "r2SCAN": 1.38, "r2SCAN_in_the_large_cell": 1.38}, "below_conduction_band_in_HSE06_eV": 4.45}, {"transition": "(+1/0)", "above_valence_band_eV": {"HSE06": 2.13, "PBE0": 2.52, "r2SCAN": 1.44, "r2SCAN_in_the_large_cell": 1.42}, "below_conduction_band_in_HSE06_eV": 4.47}], "levels_at_or_just_beyond_an_edge_in_HSE06": [{"transition": "(+4/+2)", "above_valence_band_eV": {"HSE06": -0.03, "PBE0": 0.36, "r2SCAN": -0.75, "r2SCAN_in_the_large_cell": -0.74}, "below_conduction_band_in_HSE06_eV": 6.64, "below_conduction_band_in_PBE0_eV": 7.0}, {"transition": "(-2/-3)", "above_valence_band_eV": {"HSE06": 6.84, "r2SCAN": 6.05}, "below_conduction_band_in_HSE06_eV": -0.24}], "parts_alone": {"F_O": {"stable_charges_in_HSE06": [1, -1], "charge_transition_levels": [{"transition": "(+1/-1)", "above_valence_band_eV": {"HSE06": 3.88, "PBE0": 4.27, "r2SCAN": 3.17, "r2SCAN_in_the_large_cell": 3.17}, "below_conduction_band_in_HSE06_eV": 2.72}], "levels_of_metastable_charges_between": [{"transition": "(+1/0)", "above_valence_band_eV": {"HSE06": 4.51, "r2SCAN": 3.77}, "below_conduction_band_in_HSE06_eV": 2.1}, {"transition": "(0/-1)", "above_valence_band_eV": {"HSE06": 3.26, "r2SCAN": 2.57}, "below_conduction_band_in_HSE06_eV": 3.35}]}, "v_N": {"stable_charges_in_HSE06": [3, 1, 0, -1, -2], "charge_transition_levels": [{"transition": "(+3/+1)", "above_valence_band_eV": {"HSE06": 0.42, "PBE0": 0.81, "r2SCAN": -0.35, "r2SCAN_in_the_large_cell": -0.35}, "below_conduction_band_in_HSE06_eV": 6.19}, {"transition": "(+1/0)", "above_valence_band_eV": {"HSE06": 3.0, "PBE0": 3.39, "r2SCAN": 2.32, "r2SCAN_in_the_large_cell": 2.31}, "below_conduction_band_in_HSE06_eV": 3.61}, {"transition": "(0/-1)", "above_valence_band_eV": {"HSE06": 3.61, "PBE0": 4.0, "r2SCAN": 3.03, "r2SCAN_in_the_large_cell": 3.03}, "below_conduction_band_in_HSE06_eV": 3.0}, {"transition": "(-1/-2)", "above_valence_band_eV": {"HSE06": 6.16, "PBE0": 6.56, "r2SCAN": 5.38, "r2SCAN_in_the_large_cell": 5.4}, "below_conduction_band_in_HSE06_eV": 0.45}], "levels_of_metastable_charges_between": [{"transition": "(+3/+2)", "above_valence_band_eV": {"HSE06": 0.88, "PBE0": 1.27, "r2SCAN": 0.02, "r2SCAN_in_the_large_cell": -0.02}, "below_conduction_band_in_HSE06_eV": 5.73}], "levels_at_or_just_beyond_an_edge_in_HSE06": [{"transition": "(-2/-3)", "above_valence_band_eV": {"HSE06": 6.73, "PBE0": 7.13, "r2SCAN": 6.08, "r2SCAN_in_the_large_cell": 6.12}, "below_conduction_band_in_HSE06_eV": -0.12, "below_conduction_band_in_PBE0_eV": 0.23}]}}, "states": [{"method": "HSE06", "charge": 4, "stable_for_fermi_levels_eV": null, "net_spin_μB": 0, "structure": "One F lies on a 2-fold site of O, with 2 Si at 1.73 to 1.82 Å. A 3-fold site of N is empty, 3.54 Å from the F. Of the host's other atoms, these have drawn together: Si–Si from 2.94 to 2.45 Å, Si–Si from 3.04 to 2.54 Å, N–Si from 3.23 to 1.99 Å and O–Si from 3.34 to 1.87 Å.", "energy_eV": {"HSE06": 145.209}, "of_which_Kumagai_Oba_correction_eV": 3.593}, {"method": "HSE06", "charge": 3, "stable_for_fermi_levels_eV": null, "net_spin_μB": 1, "structure": "One F lies on a 2-fold site of O, with 2 Si at 1.73 to 1.83 Å. One Si lies between the sites, with 1 O at 1.59 Å and 3 N at 1.69 to 1.99 Å. A 4-fold site of Si is empty, 3.30 Å from the F and 1.00 Å from the Si. A 3-fold site of N is empty, 3.54 Å from the F and 2.73 Å from the Si. The two empty sites are 1.73 Å apart. Those two atoms are 3.57 Å apart. Its largest moments, in μB, are 0.32 on Si and 0.30 on Si.", "energy_eV": {"HSE06": 145.755}, "of_which_Kumagai_Oba_correction_eV": 2.107}, {"method": "HSE06", "charge": 2, "stable_for_fermi_levels_eV": [0.0, 2.15], "net_spin_μB": 0, "structure": "One F lies on a 2-fold site of O, with 2 Si at 1.75 to 1.90 Å. A 3-fold site of N is empty, 2.56 Å from the F. Of the host's other atoms, these have drawn together: Si–Si from 3.04 to 2.56 Å and Si–N from 3.23 to 2.03 Å.", "energy_eV": {"HSE06": 145.149}, "of_which_Kumagai_Oba_correction_eV": 0.865, "nearest_atoms": ["F -0.94 0.21 0.84", "Si 0.93 -0.02 0.63", "Si 1.86 1.05 -1.49", "Si -2.66 -0.11 0.78", "Si 0.43 -2.59 -2.06"], "next_state_found": {"method": "HSE06", "higher_by_eV": {"HSE06": 0.11}, "net_spin_μB": 0, "structure": "One F lies on a 2-fold site of O, with 2 Si at 1.76 to 1.81 Å. A 3-fold site of N is empty, 3.59 Å from the F."}}, {"method": "HSE06", "charge": 1, "stable_for_fermi_levels_eV": null, "net_spin_μB": 1, "structure": "One F lies on a 2-fold site of O, with 1 Si at 1.65 Å. A 3-fold site of N is empty, 2.69 Å from the F. Of the host's other atoms, these have drawn together: Si–Si from 3.04 to 2.54 Å. Its largest moments, in μB, are 0.24 on Si, 0.24 on Si and 0.19 on Si.", "energy_eV": {"HSE06": 147.308}, "of_which_Kumagai_Oba_correction_eV": 0.217}, {"method": "HSE06", "charge": 0, "stable_for_fermi_levels_eV": [2.15, 4.63], "net_spin_μB": 0, "structure": "One F lies between the sites, with 1 Si at 1.62 Å. A 3-fold site of N is empty, 4.11 Å from the F. A 2-fold site of O is empty, 1.83 Å from the F. The two empty sites are 2.72 Å apart. Of the host's other atoms, these have drawn together: Si–Si from 3.14 to 2.49 Å.", "energy_eV": {"HSE06": 149.441}, "of_which_Kumagai_Oba_correction_eV": 0, "nearest_atoms": ["F 0.53 1.70 -0.70", "Si -0.25 0.33 -0.37", "Si 2.14 -0.30 -0.15", "Si -1.00 -2.00 2.12", "Si -2.10 -2.96 0.02"], "next_state_found": {"method": "HSE06", "higher_by_eV": {"HSE06": 0.03}, "net_spin_μB": 0, "structure": "One O lies between the sites, with 2 Si at 1.64 to 1.65 Å. One F lies on a 2-fold site of O, with 1 Si at 1.60 Å. A 2-fold site of O is empty, 1.40 Å from the O and 5.39 Å from the F. A 3-fold site of N is empty, 1.64 Å from the O and 2.85 Å from the F. The two empty sites are 2.71 Å apart. Those two atoms are 4.08 Å apart. Of the host's other atoms, these have drawn together: Si–Si from 3.14 to 2.38 Å."}}, {"method": "HSE06", "charge": -1, "stable_for_fermi_levels_eV": [4.63, 4.92], "net_spin_μB": 1, "structure": "One F lies between the sites, with 1 Si at 1.67 Å. A 3-fold site of N is empty, 3.91 Å from the F. A 2-fold site of O is empty, 1.68 Å from the F. The two empty sites are 2.72 Å apart. Of the host's other atoms, these have drawn together: Si–Si from 3.14 to 2.51 Å. Its largest moments, in μB, are 0.29 on Si, 0.18 on Si and 0.13 on Si.", "energy_eV": {"HSE06": 154.07}, "of_which_Kumagai_Oba_correction_eV": 0.289, "nearest_atoms": ["F 0.44 1.64 -0.56", "Si -0.29 0.18 -0.22", "Si -0.91 -1.87 1.91", "Si 2.17 -0.26 -0.24", "Si -2.07 -2.95 -0.05"], "next_state_found": {"method": "HSE06", "higher_by_eV": {"HSE06": 0.06}, "net_spin_μB": 1, "structure": "One F lies 0.39 Å from a 2-fold site of O, with 1 Si at 1.59 Å. A 3-fold site of N is empty, 3.11 Å from the F. Of the host's other atoms, these have drawn together: Si–Si from 3.04 to 2.27 Å and Si–Si from 2.94 to 2.37 Å. Its largest moments, in μB, are 0.46 on Si and 0.12 on Si."}}, {"method": "HSE06", "charge": -2, "stable_for_fermi_levels_eV": [4.92, 6.61], "net_spin_μB": 0, "structure": "One F lies between the sites, with 1 Si at 1.70 Å. A 3-fold site of N is empty, 3.80 Å from the F. A 2-fold site of O is empty, 1.60 Å from the F. The two empty sites are 2.72 Å apart. Of the host's other atoms, these have drawn together: Si–Si from 3.14 to 2.50 Å.", "energy_eV": {"HSE06": 158.99}, "of_which_Kumagai_Oba_correction_eV": 1.066, "nearest_atoms": ["F 0.39 1.63 -0.38", "Si -0.29 0.09 -0.14", "Si -0.80 -1.64 1.60", "Si 2.17 -0.26 -0.36", "Si -2.03 -2.95 -0.14"], "next_state_found": {"method": "HSE06", "higher_by_eV": {"HSE06": 0.17}, "net_spin_μB": 0, "structure": "One F lies between the sites, with 1 Si at 1.73 Å. A 3-fold site of N is empty, 3.13 Å from the F. A 2-fold site of O is empty, 1.56 Å from the F. The two empty sites are 2.77 Å apart. Of the host's other atoms, these have drawn together: Si–Si from 3.14 to 2.42 Å and Si–Si from 3.04 to 2.48 Å."}}, {"method": "HSE06", "charge": -3, "stable_for_fermi_levels_eV": null, "net_spin_μB": 1, "structure": "One F lies between the sites, with 1 Si at 1.69 Å. A 3-fold site of N is empty, 4.06 Å from the F. A 2-fold site of O is empty, 1.54 Å from the F. The two empty sites are 2.72 Å apart. Of the host's other atoms, these have drawn together: Si–Si from 3.04 to 2.33 Å and Si–Si from 2.94 to 2.38 Å. Its largest moments, in μB, are 0.25 on Si, 0.17 on Si and 0.16 on Si.", "energy_eV": {"HSE06": 165.833}, "of_which_Kumagai_Oba_correction_eV": 2.379}, {"method": "HSE06", "charge": -4, "stable_for_fermi_levels_eV": null, "net_spin_μB": 0, "structure": "One F lies between the sites, with 1 Si at 1.72 Å. A 3-fold site of N is empty, 4.76 Å from the F. A 2-fold site of O is empty, 1.63 Å from the F. The two empty sites are 3.55 Å apart. Of the host's other atoms, these have drawn together: Si–Si from 3.14 to 2.40 Å, Si–Si from 2.94 to 2.45 Å, Si–Si from 2.96 to 2.43 Å and Si–Si from 2.94 to 2.36 Å. Of the host's other atoms, these have drawn apart: Si–N from 1.72 to 2.71 Å.", "energy_eV": {"HSE06": 172.781}, "of_which_Kumagai_Oba_correction_eV": 4.027}], "search": {"charges_tried": [-4, -3, -2, -1, 0, 1, 2, 3, 4], "r2SCAN_relaxations_in_the_small_cell": 536, "r2SCAN_relaxations_in_the_main_cell": 81, "HSE06_relaxations": 39}, "host_crystal": {"lattice": "relaxed in r²SCAN", "primitive_cell_Å": ["0.0000 0.0000 4.8561", "4.4422 2.7507 0.0000", "-4.4422 2.7507 0.0000"], "atoms_Å": ["Si -2.8714 3.5795 4.8557", "Si 2.8714 1.9219 2.4276", "Si 2.8714 3.5795 4.8557", "Si -2.8714 1.9219 2.4276", "O 0.0000 1.1598 0.2482", "O 0.0000 4.3416 2.6763", "N -2.5025 3.4336 3.1812", "N 2.5025 2.0679 0.7531", "N 2.5025 3.4336 3.1812", "N -2.5025 2.0679 0.7531"], "static_permittivity_in_r2SCAN_xx_yy_zz": [5.3, 6.1, 6.4], "supercells": {"small": {"atoms": 80, "nearest_image_Å": 10.4}, "main": {"atoms": 160, "nearest_image_Å": 13.5, "matrix": [[-2, 2, 1], [-2, -2, -1], [0, -2, 1]], "k_point": [0.23, 0.27, -0.25]}, "large": {"atoms": 320, "nearest_image_Å": 17.2}}}, "notes_on_the_results": {"notes_with_values_in_HSE06_unless_they_name_another_method": ["F_O–v_N(+4) has a charge correction of 3.6 eV, so its energy is less sure.", "F_O–v_N(+4) fits a point charge poorly, so its correction may be off by 0.2 eV, by a rough estimate.", "F_O–v_N(0) is metastable: in r²SCAN the same atoms are 0.20 eV lower as another defect, which isn't counted and wasn't itself searched. There: One Si lies between the sites, with 1 O at 1.65 Å, 2 N at 1.74 to 1.76 Å and 1 Si at 2.43 Å. One O lies 0.67 Å from a 3-fold site of N, with 2 Si at 1.62 to 1.65 Å. One F lies 0.31 Å from a 2-fold site of O, with 1 Si at 1.59 Å. A 4-fold site of Si is empty, 1.01 Å from the Si, 1.63 Å from the O and 1.87 Å from the F. A 2-fold site of O is empty, 2.78 Å from the Si, 3.38 Å from the O and 5.52 Å from the F. The two empty sites are 3.76 Å apart. Of the host's other atoms, these have drawn together: Si–Si from 3.14 to 2.44 Å.", "In r²SCAN, at some Fermi levels, the atoms of F_O–v_N are lower as another defect of charge 0, which isn't counted. There: One Si lies between the sites, with 1 O at 1.65 Å, 2 N at 1.74 to 1.76 Å and 1 Si at 2.43 Å. One O lies 0.67 Å from a 3-fold site of N, with 2 Si at 1.62 to 1.65 Å. One F lies 0.31 Å from a 2-fold site of O, with 1 Si at 1.59 Å. A 4-fold site of Si is empty, 1.01 Å from the Si, 1.63 Å from the O and 1.87 Å from the F. A 2-fold site of O is empty, 2.78 Å from the Si, 3.38 Å from the O and 5.52 Å from the F. The two empty sites are 3.76 Å apart. Of the host's other atoms, these have drawn together: Si–Si from 3.14 to 2.44 Å.", "F_O(0) has more of the host's atoms off their sites than at +1, so its further carriers may be held by the rearranged host as much as by the defect.", "As the cell gives it, F_O would also take the charge -2 within 0.3 eV of the conduction band. That isn't counted, as those electrons may be the host's own, and so may those of any level as near to that band.", "v_N(+3) is metastable: in r²SCAN the same atoms are 1.28 eV lower as another defect, which isn't counted and wasn't itself searched. There: One O lies on a 3-fold site of N, with 3 Si at 1.65 to 1.90 Å. A 2-fold site of O is empty, 2.71 Å from the O.", "v_N(0) is metastable: in r²SCAN the same atoms are 0.38 eV lower as another defect, which isn't counted and wasn't itself searched. There: One O lies 0.37 Å from a 3-fold site of N, with 2 Si at 1.64 to 1.65 Å. A 2-fold site of O is empty, 3.08 Å from the O. Of the host's other atoms, these have drawn together: Si–Si from 3.14 to 2.43 Å. Its largest moments, in μB, are 0.59 on Si, 0.10 on O and 0.10 on Si.", "In r²SCAN, at some Fermi levels, the atoms of v_N are lower as another defect of charge 0, which isn't counted. There: One O lies 0.37 Å from a 3-fold site of N, with 2 Si at 1.64 to 1.65 Å. A 2-fold site of O is empty, 3.08 Å from the O. Of the host's other atoms, these have drawn together: Si–Si from 3.14 to 2.43 Å. Its largest moments, in μB, are 0.59 on Si, 0.10 on O and 0.10 on Si."]}, "run_times": ["search of many r²SCAN relaxations, four at a time, in the small cell, 14 runs (79 to 80 atoms): 676 to 1,428 s each on 16 vCPUs (AMD EPYC, Intel Xeon).", "r²SCAN relaxation, in the main cell, 83 runs: 28 to 279 s each on 8 vCPUs (AMD EPYC, Intel Xeon).", "HSE06 band edges, in the primitive cell (10 atoms): 25 s on 32 vCPUs (AMD EPYC).", "r²SCAN band edges, in the primitive cell, 2 runs (10 atoms): 5 to 22 s each on 32 vCPUs (AMD EPYC).", "HSE06 relaxation, in the main cell, 40 runs: 5 to 20 s each on one H100.", "r²SCAN relaxation, in the large cell, 7 runs: 4 to 9 s each on one H100.", "PBE0 relaxation, in the main cell, 7 runs: 5 to 8 s each on one H100.", "PBE0 band edges, in the primitive cell (10 atoms): 18 s on 32 vCPUs (AMD EPYC)."]}